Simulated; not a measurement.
{"formula": "Ag3GeF7", "space_group": "Cm", "property": "lattice thermal conductivity", "of": {"temperature_K": 600}, "method": {"name": "the phonons' Boltzmann equation with three-phonon, four-phonon and isotope scattering, and wave-like tunnelling between branches, on forces from r²SCAN", "program": "The DFT code, phono3py 4.13 and FourPhonon 1.3, with our own scripts for the force constants", "known_error": "In our tests near 300 K, some in PBEsol, crystals that were too anharmonic for this method or had imaginary modes came out at 0.3 to 4 times the measured value."}, "notes": ["The crystal is taken as perfectly ordered, and any mixing of its elements on one kind of site, as in a solid solution, would usually lower the conductivity, and greatly if their masses differ widely.", "An element's sites are numbered in the order in which the structure lists them.", "Wavevectors q are in the reciprocal axes of the conventional cell.", "The remaining notes are on the crystal's structure and ground state.", "r²SCAN puts Cu's and Ag's filled d levels too high, so such a compound's gap is typically 1 to 2 eV too narrow, and can close."], "caution": "Some of these results are doubtful; see the notes after them.", "values": {"conductivity_W_per_m_K": null}, "structure": {"cell": {"a": 7.933, "b": 7.545, "c": 5.74, "beta": 116.8}, "sites": [["Ag", "2a", 0, 0, 0], ["Ag", "4b", 0.0199, 0.2334, 0.4023], ["Ge", "2a", 0.5078, 0, 0.9138], ["F", "2a", -0.0115, 0, 0.6073], ["F", "2a", 0.3855, 0, 0.1173], ["F", "2a", 0.6434, 0, 0.7306], ["F", "4b", 0.1632, 0.3291, 0.1262], ["F", "4b", 0.359, 0.1709, 0.7092]], "relaxed_in": "r²SCAN", "starting_structure": "a calculated one from the Alexandria database"}, "ground_state": {"method": "r²SCAN", "program": "dft", "energy_above_hull_meV_per_atom": 26, "magnetic_order": "none"}, "notes_on_the_results": {"notes": ["The conductivity isn't settled, since at 600 K the calculated widths of its phonons are on average 61.2% of their frequencies, counting none as over 100%, and we trust this perturbation theory only up to 8%. Without four-phonon scattering, whose calculated rates are unsure once they are so high, the mean width would be 32.9%. The fitted force constants give no imaginary phonon.", "The solution itself came to 0.73 W/(m K), as a mean over directions. That and the figures below may be far off, and count as no values. In our tests, crystals that were too anharmonic mostly came out at 0.4 to 0.9 times their measured conductivities, but CuI at 4 times. The force constants were fitted to the forces in 142 randomly displaced supercells, with Born charges found by perturbation theory with r²SCAN.", "By direction, the solution came to 0.65 W/(m K) along a, 0.77 along b and 0.77 along c.", "The heat capacity is 2.85 MJ/(m³ K). In displacements as large as classical thermal motion's, the cubic forces are 29% of the harmonic ones. The strongest bonds set that figure, which says little of a loosely held atom. Over all the modes, most of which carry little heat, the phonons' widths are on average 61.2% of their frequencies, and would be 32.9% without four-phonon scattering. Four-phonon collisions make 66% of the scattering of those that carry the heat.", "Half of the heat is carried by phonons below 73 cm⁻¹, and nine tenths below 461, in a spectrum that reaches 631 and whose widest gap runs from 474 to 550. Half is carried by free paths of over 0.06 nm, in modes that hold 7.3% of the heat capacity. Half is carried by phonons that are faster than 1.0 km/s, and half by those that live longer than 0.07 ps. These medians follow whichever modes still carry the heat, so more scattering can raise them.", "By frequency, in steps of 100 cm⁻¹ from zero, the shares of the heat are 60, 8, 3, 16, 5 and 5%, with 3% above 600. By branch, counted from the lowest at each wavevector, the first 6 carry 8, 15, 12, 2, 2 and 7%, and the other 27 together 54%.", "These are the 8 modes with the largest shares of the heat on this mesh of 882 wavevectors, each with its number of equivalent wavevectors, its frequency, speed and lifetime, and their joint share: branch 3 at q = (1/7, 0, 0), ×2, 23 cm⁻¹, 3.3 km/s, 0.58 ps, 3.0%; branch 3 at q = (1/7, 1/7, 0), ×4, 29 cm⁻¹, 2.9 km/s, 0.34 ps, 2.3%; branch 3 at q = (0, 1/7, 0), ×2, 22 cm⁻¹, 3.3 km/s, 0.27 ps, 1.4%; branch 3 at q = (0, 0, 1/9), ×2, 26 cm⁻¹, 3.6 km/s, 0.21 ps, 1.4%; branch 2 at q = (1/7, 0, 0), ×2, 8 cm⁻¹, 1.2 km/s, 1.9 ps, 1.4%; branch 2 at q = (0, 0, 1/9), ×2, 11 cm⁻¹, 2.1 km/s, 0.42 ps, 0.9%; branch 2 at q = (0, 1/7, 1/9), ×4, 15 cm⁻¹, 2.0 km/s, 0.21 ps, 0.7%; branch 3 at q = (1/7, 0, −1/9), ×2, 25 cm⁻¹, 3.6 km/s, 0.11 ps, 0.7%. The modes nearest Γ also stand for the longer waves that the mesh misses, so their shares, and those of the lowest frequencies, depend on the mesh. The four-phonon rates are sampled at random, so the lifetime and share of a mode that is scattered mostly that way can be far off.", "It would be 10% higher without four-phonon scattering, the same with one isotope of each element, and the same by relaxation times, which treat every collision as resisting the flow. Tunnelling between modes gives 97% of it, or 0.70 W/(m K), which is left out of the shares of the heat above. In grains of 100 nm, whose walls scatter every phonon, it is 0.73 W/(m K), or 100% as much. That includes 0.70 W/(m K) of tunnelling, which was calculated again with the walls' scattering added to the modes' widths. Of the heat in those grains, tunnelling aside, half is carried below 74 cm⁻¹ and nine tenths below 461, and the lowest three branches carry 34%. With tunnelling, the conductivity within such a grain is 0.64 W/(m K) along a, 0.77 along b and 0.77 along c. Tunnelling isn't calculated again for the mean values without four-phonon scattering and with one isotope of each element, but is held at 0.70 W/(m K).", "By the fitted force constants, the lowest optical mode at Γ is 38 cm⁻¹, with 56% of its kinetic energy on F (35% on F5 and 12% on F4) and 42% on Ag (22% on Ag2 and 20% on Ag1); and the lowest mode of the waves that double the cell, at q = (0, 0, 1/2), is 18 cm⁻¹, with 52% of its kinetic energy on Ag (30% on Ag1 and 22% on Ag2) and 47% on F (25% on F5 and 13% on F4). Under 40 cm⁻¹ the fit can be off by tens of cm⁻¹, and can hide a weak instability. A mode can be low because its atoms are heavy, so these shares needn't show which atom is held most loosely.", "At 600 K its phonons are strongly damped. Heat then also shifts their frequencies, which is left out, and can change the value by a third or more.", "A separate calculation of its harmonic spectrum, by frozen waves, found no imaginary mode at its own wavevectors.", "The remaining notes are on the crystal's structure and ground state.", "The crystal's relaxation moved far from the starting structure."]}, "run_times": {"this_property": ["Drawing of randomly displaced supercells: 2 s on 4 vCPUs (AMD EPYC).", "r²SCAN single point, 96 runs: from 9 s (44 atoms, 12 k-points) to 22 s (55 atoms, 24 k-points) on 16 vCPUs, summing to 19 min.", "r²SCAN single point, 50 runs: from 19 s (33 atoms, 12 k-points) to 35 s (44 atoms, 9 k-points) on 4 vCPUs (AMD EPYC), summing to 23 min.", "r²SCAN DFPT permittivity and Born charges with their ground state (11 atoms, 100 k-points, further k-points of its own for the field's response): 41 s on 16 vCPUs (AMD EPYC).", "phono3py and FourPhonon, phonon Boltzmann transport with three-phonon scattering and randomly sampled four-phonon processes, after a fit of force constants to given forces (11 atoms, 882 three-phonon q-points): 8.7 min on 16 vCPUs (AMD EPYC).", "Together these used 9.2 vCPU-hours."]}}